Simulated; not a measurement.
{"formula": "CrSb2", "space_group": "Pnnm", "property": "the band gap in LAK, TASK, mTASK or HLE17, semilocal stand-ins for a hybrid", "method": {"name": "a meta-GGA made for gaps, starting from the crystal as relaxed in r²SCAN", "program": "VASP 6.6.1", "settings": {"functional": "HLE17"}, "run_in": "HLE17", "in_general": "Each meta-GGA is self-consistent on the ground state's structure and magnetic order, without spin–orbit coupling. Against measured gaps, our mean signed errors for s–p semiconductors and for insulators over 4.5 eV were: TASK +0.1 and −0.5 eV, mTASK +0.4 and +0.5, LAK −0.2 and −2.4, HLE17 −0.3 and −1.7, and r²SCAN −0.6 and −2.5. All were low for oxides with empty d shells, and TASK averaged −0.7 in oxides and fluorides. VASP gives the levels, and our own scripts find the band edges. Any check in GPAW calls Libxc through a wrapper of our own for LAK and HLE17, and makes some of its PAW files afresh.", "caveats": ["HLE17's authors scaled its exchange and correlation empirically, partly to match semiconductors' measured band gaps, and this crystal may have been among those used."]}, "values": {"band_gap_in_HLE17_in_eV": 0, "excess_of_the_least_direct_gap_over_the_band_gap_in_HLE17_in_eV": null}, "structure": {"cell": {"a": 6.085, "b": 6.952, "c": 3.323}, "sites": [["Cr", "2a", 0, 0, 0], ["Sb", "4g", 0.1767, 0.3648, 0]], "relaxed_in": "r²SCAN", "starting_structure": "a measured one from the Crystallography Open Database"}, "notes_on_the_results": {"notes": ["Band gap in HLE17, by VASP, on the structure and in the magnetic order that r²SCAN gave: none, as the valence and conduction bands overlap, by at least 0.58 eV. It keeps the ground state's symmetry and order of moments, so a gapped state with the orbitals or the charges ordered otherwise would be missed.", "Band gap in r²SCAN itself, by our DFT code in the ground state: none, as the valence and conduction bands overlap, by at least 0.36 eV.", "Moments within atomic spheres in HLE17: Cr 3.63 μB (r²SCAN has 3.09)."]}, "run_times": {"this_calculation": ["VASP, HLE17 ground state and band-edge search, including its r²SCAN start (12 atoms, 100 k-points, spin-polarised): 56 min on 16 vCPUs (AMD EPYC)."]}}